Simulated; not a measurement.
{"formula": "CsRb3K2I6", "space_group": "C2/m", "property": "Bader charges", "method": {"name": "r²SCAN+rVV10, with Bader's analysis of the density", "program": "our DFT code", "known_error": "In our tests on over 100 crystals, our DFT code's and VASP's mean charges of an element differed by 0.01 e in the median, and by about 0.3 e at most, in perchlorates, where our DFT code's match a calculation with all the electrons."}, "notes": ["A Bader charge is not an oxidation state: in a salt it's usually smaller, and in an alloy it also counts how the atoms share the space.", "Our own script averages the atoms' charges, and gives any maximum of the density on a bond between two like atoms of a non-metal or metalloid to those atoms.", "The values leave out spin–orbit coupling.", "The remaining notes are on the crystal's structure and ground state.", "The gap of a halide in r²SCAN+rVV10 is typically 25 to 35% too narrow, by our tests.", "With spin–orbit coupling a gap in r²SCAN+rVV10 is usually too narrow, so it needn't be nearer the real one than the gap without."], "structure": {"cell": {"a": 22.394, "b": 5.139, "c": 10.314, "beta": 103.13}, "sites": [["Cs", "2a", 0, 0, 0], ["Rb", "2c", 0, 0, 0.5], ["Rb", "4i", 0.3362, 0, 0.1686], ["K", "4i", 0.3307, 0, 0.6627], ["I", "4i", 0.1686, 0, 0.5773], ["I", "4i", 0.1715, 0, 0.0949], ["I", "4i", 0.4947, 0, 0.7364]], "relaxed_in": "r²SCAN+rVV10", "starting_structure": "a calculated one from the Alexandria database"}, "values": {"mean_charges_e": {"Cs": 0.8, "Rb": 0.82, "K": 0.84, "I": -0.82}, "mean_basin_volumes_Å3": {"Cs": 40.3, "Rb": 30.9, "K": 24.1, "I": 64.4}}, "ground_state": {"method": "r²SCAN+rVV10", "program": "our DFT code", "energy_above_hull_meV_per_atom": 15, "magnetic_order": "none"}, "run_times": {"this_property": ["Our DFT code, r²SCAN+rVV10 single point with Bader charges (12 atoms, 80 k-points): 34 s on 16 vCPUs (Intel Xeon)."]}}